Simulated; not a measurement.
{"formula": "Ba10Sr6Ca", "space_group": "P-31m", "property": "orbital make-up of the electronic states", "method": {"name": "r²SCAN, with Löwdin's projections of the states", "program": "our DFT code", "known_error": "In our tests on 61 crystals, our DFT code and VASP agreed within 0.05 eV on a centre and 1 point on a share nine times in ten, but another choice of orbitals often changes a share by 10 to 60% of itself, and typically moves a centre by 0.1 eV, or by 0.3 for an early metal's d and 0.7 for a metal's p."}, "notes": ["Our DFT code projects the states on free atoms' orbitals, made orthogonal by Löwdin's method, and our own script averages over energy, so counts and shares are approximate.", "A shell's centre is the mean energy of the middle 80% of its filled states, over all its element's atoms, and its marks are the means around their 10% and 90% points. Its count includes its share of the bonds, so a formally empty shell has one too.", "Energies are from the Fermi level, and states are counted down to −17 eV. A shell may have gaps between its marks, so its centre is a mean and needn't be a level. Weight in a distant band can pull a mark far out, and the centre too.", "Densities of states are of both spins, and are converged to about 5%, except beside narrow peaks and in dips. Those at the Fermi level are averaged over about 0.1 eV, so beside a steep edge they take in its tail.", "The rest of the states lies in shells that aren't named, such as most elements' outer s, or in no orbital, as between the atoms. Most metals' empty p shells aren't projected on, so their neighbours' counts and shares take in part of that weight.", "The empty d shells of Ba, Sr and Ca are projected on for the shares, and not for the counts.", "The d shells of Ba, Sr and Ca are wide enough to take in part of the neighbours' states, so their weight at the Fermi level can be too high.", "These states are calculated without spin–orbit coupling, which would split Ba 5p."], "caution": "The crystal's structure or ground state is in some doubt; see the notes after the results.", "values": {"filled_shells": {"Ba 5p": {"electrons_per_atom": 6.0, "centre_eV": -14.7, "lower_mark_eV": -14.8, "upper_mark_eV": -14.5}}, "states_at_the_fermi_level_per_eV_per_atom": 1.04, "mean_states_per_eV_per_atom_in_ranges_from_the_fermi_level": {"−1.5 to 0 eV": 1.02, "−0.3 to 0 eV": 1.22, "0 to 0.3 eV": 0.97, "0 to 1.5 eV": 1.85}, "shares_at_the_fermi_level_percent": {"Ba 5d": 59, "Sr 4d": 25, "Ca 3d": 3, "the rest": 14}, "states_at_the_fermi_level_per_eV_per_atom_of_its_element": {"Ba 5d": 1.04, "Sr 4d": 0.73, "Ca 3d": 0.46}}, "structure": {"cell": {"a": 12.011, "c": 8.59}, "sites": [["Ba", "2c", "1/3", "2/3", 0], ["Ba", "2d", "1/3", "2/3", 0.5], ["Ba", "6k", 0.3014, 0, 0.3351], ["Sr", "6k", 0.3471, 0, 0.846], ["Ca", "1a", 0, 0, 0]], "relaxed_in": "r²SCAN", "starting_structure": "a calculated one from the Alexandria database"}, "ground_state": {"method": "r²SCAN", "program": "our DFT code", "energy_above_hull_meV_per_atom": 54, "magnetic_order": "antiferromagnetic", "kind_of_order_is_decided_in_this_method": false}, "notes_on_the_results": {"notes": ["Within 1.5 eV of the Fermi level the density of states, per eV and atom and averaged over about 0.1 eV, is highest (2.56) at +1.25 eV. Within 1.5 eV of the Fermi level it is lowest (0.60) at the lower end of that range.", "The remaining notes are on the crystal's structure and ground state.", "The magnetic order is undecided, since the orders that were compared may have ended in different structures or states. DFT often gives a metal weak moments that the real one lacks, so this one's may not be real.", "In its magnetic order, a distortion strains the crystal by up to 2.7% and shifts atoms by up to 0.05 Å, which is averaged out in the structure that is given."]}, "run_times": {"this_property": ["Our DFT code, r²SCAN single point with density of states, with its SCF unconverged, 2 runs (34 atoms, 36 k-points, 192-point k-mesh for the density of states, spin-polarised): 19 to 20 min each on 16 vCPUs (AMD EPYC).", "Our DFT code, r²SCAN single point with density of states, 2 runs (34 atoms, 36 k-points, 192-point k-mesh for the density of states, spin-polarised): 18 to 23 min each on 32 vCPUs.", "Together these used 32 vCPU-hours.", "Of these, the runs added for the analysis of the shells (methods run: r²SCAN) used 17 vCPU-hours.", "Of these, the runs added for the analysis of the Fermi level (methods run: r²SCAN) used 15 vCPU-hours.", "A calculation may also rest on runs that weren't added for it."]}}